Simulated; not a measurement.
{"material": "amorphous SiO₂/largely crystalline HfO₂ with an oxide layer of 50% Mg and 50% Sr, at 10.9×10¹⁴ cations/cm²", "family": "thinner and thicker dipole layers between amorphous silica and largely crystalline hafnia", "design": {"dopant": "Mg", "codopant": "Sr", "share": 50, "cations": 12}, "added_cations_1e14_per_cm2": {"Mg": 5.44, "Sr": 5.44}, "method": "Learned potentials made this structure. NEP89 quenched the two films, and PET-MAD relaxed them, and then, with every mass set to 25 u, melted the middle of the stack at 5000 K, held it at 3200 K for 4.5 ps, cooled it to 1400 K in 9 ps and then to 100 K, and relaxed it. r²SCAN at 500 eV (PAW, Γ point, dipole correction) then relaxed it for up to 12 steps, towards 0.12 eV/Å. Atoms tagged 0 stayed where the potentials put them, and those tagged 2 moved as one body. The undoped stacks' and crystalline oxides' values were calculated beforehand in the DFT code, with the same PAW files. A threshold shift is the vacuum step of a blank, which is the same stack with a layer of HfO₂, less this stack's. The blank's layer has as many cations as this one. What HSE06 adds to the blank is taken from a blank with eight. No cell was tested for whether bonds still join the silica to the hafnia.", "check_against_measurements": "At this dose the method failed its check. With La, Al and Y, mean shifts from the blank were 0.37 V off, where predicting no shift gives 0.29, though the three came out in the measured order. From the stack with no layer, which wasn't the check's zero, they were 0.20 V off. The measured values were interpolated or scaled from other doses, and the other elements and quantities are unchecked at this one. Measured with Mg alone, in other stacks: −0.2 V (Ritzenthaler et al., ICICDT 2015) and −0.5 V (Sato et al., VLSI Symposium 2008), both at unknown doses. Measured with Sr alone, in other stacks: the most negative of five caps of unknown dose (Kirsch et al., Applied Physics Letters, 2008), whose shifts were 0.25 to 0.6 V in size (Sivasubramani et al., VLSI Symposium 2007).", "limits": "There is no silicon channel, gate metal or fixed charge, and the layer was put at the interface by hand. The potentials have no explicit long-range electrostatics. PET-MAD's energies favour large dipoles more than r²SCAN's do, so it probably exaggerates differences between layers. The slab's free faces can set its gap. The melt's height is fixed by an assumed volume for each oxide, which the added thickness mostly repeats.", "note": "This is one small glass. Its step scatters from glass to glass by 0.6 to 1.2 V, depending on the layer, so only the mean of many is a prediction. A state's shares are as the DFT code divides it among the atoms, and another division would give other shares.", "zero_of_the_shifts": "The blank only adds HfO₂ to HfO₂, which should shift nothing, yet its vacuum step lies 0.41 ± 0.05 V from that of the stack with no layer, for an unknown cause. So the zero of these shifts is unsure by about that much, and those from the blank were mostly more negative than the measured ones.", "threshold_shift_of_all_cells_V": {"mean": -1.234, "standard_error": 0.091, "cells": 128, "mean_from_the_stack_with_no_layer": -0.824}, "r2SCAN": {"vacuum_step_hafnia_less_silica_eV": -1.046, "slab_gap_eV": 3.994, "highest_filled_state_shares": {"O": 0.95, "Si": 0.02, "Hf": 0.01, "Mg": 0.01, "Sr": 0.01}, "lowest_empty_state_shares": {"O": 0.41, "Si": 0.0, "Hf": 0.59, "Mg": 0.0, "Sr": 0.0}, "threshold_shift_V": -0.066, "largest_force_left_eV_per_angstrom": 0.606, "dopants": {"Mg": {"effective_coordination_number": 4.02, "oxygen_bond_angstrom": 2.004, "share_of_its_oxygens_on_Si": 0.79, "share_of_its_oxygens_on_Hf": 0.37}, "Sr": {"effective_coordination_number": 5.99, "oxygen_bond_angstrom": 2.545, "share_of_its_oxygens_on_Si": 0.58, "share_of_its_oxygens_on_Hf": 0.52}}, "Si_O_Si_bridges": 40, "oxygens_on_one_Si": 17, "O_O_bonds": 0}, "structure_from_the_learned_potentials": {"cell_angstrom": [10.5, 10.5, 30.0], "elements": "O O O Si O Si Si Si O O O O O O Si O Si Si O O O O O O Si O Si O O Si Si Si O Si O O O Si Si O O O O O O O O Si O O O Si O Si O O O O O O Si O Si O Si O Si O Si O Si O O O O O O O Hf O O O O O O Hf Hf Hf O Hf O Hf O O Hf O O O O O O O O O O Hf O O Hf O O O O Hf O Hf Hf O O O O Hf O Hf O O Hf O O O Hf Hf O O Hf Hf Hf Hf O Hf Hf O O Hf O O O Mg Mg Sr Mg O Mg Sr O O Sr Sr Sr O O O O O Mg Sr O Mg", "tags": "101000111111111001111000110001010101111100111011101011100000001001110000112112112122122211111222121211211222112211112222212112211111212222212221111111111111111111111111", "positions_angstrom": [[6.662, 8.039, 11.448], [4.009, 0.845, 5.949], [4.803, 10.395, 12.46], [4.506, 9.771, 6.064], [3.148, 3.468, 6.416], [2.521, 4.906, 7.013], [3.677, 5.175, 9.965], [8.225, 3.117, 9.091], [2.347, 5.446, 14.875], [10.309, 5.345, 11.493], [8.427, 2.451, 15.777], [0.26, 9.62, 14.969], [2.259, 5.295, 10.762], [0.002, 3.885, 14.886], [9.27, 2.825, 14.463], [4.399, 2.02, 8.309], [7.486, 9.611, 6.255], [5.317, 2.659, 9.478], [6.43, 4.546, 17.153], [7.342, 10.383, 11.816], [9.485, 9.718, 12.563], [7.993, 0.663, 6.114], [10.472, 0.589, 6.498], [8.596, 8.468, 5.841], [5.853, 0.175, 11.237], [7.046, 5.565, 10.618], [9.773, 7.464, 6.397], [3.448, 8.718, 5.353], [9.188, 4.302, 8.526], [4.082, 9.546, 13.656], [3.411, 1.947, 7.011], [6.733, 5.92, 16.253], [0.634, 7.739, 5.507], [1.606, 4.036, 14.492], [2.069, 1.305, 7.67], [8.948, 7.394, 12.137], [1.092, 7.214, 12.925], [8.169, 8.836, 11.657], [1.1, 4.275, 11.363], [10.097, 1.386, 14.004], [2.666, 6.396, 6.305], [0.243, 10.16, 8.894], [8.786, 9.072, 10.104], [4.475, 3.812, 10.228], [1.762, 4.199, 12.865], [9.349, 5.873, 6.324], [5.557, 9.873, 9.903], [10.477, 6.995, 11.791], [0.48, 7.795, 10.429], [8.902, 1.745, 8.392], [6.651, 3.166, 8.686], [9.834, 4.478, 7.038], [4.484, 6.314, 10.854], [9.558, 10.276, 14.099], [0.853, 2.904, 10.695], [1.863, 9.152, 7.193], [10.144, 7.732, 7.974], [6.03, 9.548, 5.482], [9.42, 3.087, 6.232], [0.948, 4.583, 7.186], [9.185, 1.55, 6.792], [3.348, 5.159, 8.37], [6.08, 6.802, 10.516], [7.209, 9.273, 7.818], [2.166, 7.961, 6.078], [8.191, 10.047, 14.881], [10.147, 8.642, 9.325], [8.4, 3.381, 13.272], [1.078, 0.036, 7.554], [4.611, 9.432, 7.662], [5.838, 8.989, 8.616], [5.655, 7.423, 9.004], [8.11, 0.806, 20.531], [4.994, 7.862, 20.976], [1.717, 4.328, 24.595], [7.941, 3.238, 19.352], [6.436, 7.35, 17.13], [4.156, 0.819, 24.645], [1.387, 0.811, 19.18], [10.205, 4.33, 21.042], [1.752, 2.581, 22.638], [2.822, 4.286, 20.809], [1.716, 0.828, 24.591], [6.968, 7.822, 24.596], [2.507, 2.579, 19.05], [5.593, 4.322, 23.122], [0.345, 4.325, 23.12], [8.262, 6.071, 24.22], [1.835, 4.695, 17.545], [9.289, 2.426, 20.605], [7.927, 7.9, 20.781], [3.942, 5.994, 20.703], [10.346, 5.956, 19.099], [4.158, 4.321, 24.646], [5.593, 0.82, 23.123], [9.406, 0.824, 24.647], [2.161, 0.533, 17.152], [1.754, 9.573, 22.637], [2.784, 0.789, 20.678], [9.409, 4.323, 24.645], [2.561, 9.326, 19.128], [2.357, 6.502, 19.639], [9.725, 2.576, 22.83], [7.849, 9.231, 18.689], [10.471, 7.843, 20.917], [8.26, 9.571, 24.221], [9.73, 9.576, 22.832], [4.477, 2.571, 22.832], [9.035, 9.582, 20.414], [5.332, 4.343, 21.041], [7.003, 6.073, 22.636], [9.728, 6.073, 22.826], [5.055, 6.077, 19.089], [6.322, 4.397, 19.147], [5.072, 9.421, 18.788], [1.346, 4.375, 19.381], [8.259, 2.573, 24.222], [4.478, 9.57, 22.829], [7.004, 9.567, 22.638], [6.968, 4.325, 24.592], [1.718, 7.822, 24.589], [3.819, 9.856, 17.098], [1.754, 6.07, 22.633], [1.019, 7.879, 19.001], [3.274, 8.041, 16.324], [4.478, 6.071, 22.829], [0.342, 0.826, 23.122], [0.12, 0.814, 20.969], [5.091, 2.782, 18.992], [7.657, 5.954, 19.328], [4.062, 9.712, 20.566], [3.909, 2.535, 20.575], [9.41, 7.821, 24.642], [5.251, 0.797, 20.955], [0.345, 7.822, 23.117], [5.596, 7.82, 23.122], [3.009, 6.07, 24.218], [3.008, 2.572, 24.221], [4.158, 7.82, 24.646], [9.154, 6.22, 20.665], [3.01, 9.569, 24.22], [7.002, 2.571, 22.639], [6.965, 0.822, 24.592], [6.499, 7.756, 19.153], [4.998, 0.931, 16.75], [8.395, 2.974, 10.64], [0.05, 2.573, 19.014], [4.82, 7.569, 15.214], [2.174, 6.37, 16.596], [8.953, 8.339, 16.523], [8.277, 4.575, 11.732], [5.683, 5.923, 15.052], [2.825, 6.213, 12.879], [9.284, 4.249, 17.226], [8.313, 6.019, 15.983], [5.08, 9.522, 14.952], [3.716, 3.092, 16.934], [9.823, 1.152, 10.952], [6.665, 0.942, 18.602], [5.693, 1.71, 10.751], [2.296, 2.689, 15.022], [10.453, 9.708, 18.93], [0.71, 7.542, 17.136], [2.694, 10.234, 14.097], [1.516, 0.872, 15.175], [6.462, 1.106, 14.735], [3.692, 7.95, 13.466], [1.709, 8.492, 14.32]]}, "structure_after_r2SCAN": {"cell_angstrom": [10.5, 10.5, 30.0], "elements": "O O O Si O Si Si Si O O O O O O Si O Si Si O O O O O O Si O Si O O Si Si Si O Si O O O Si Si O O O O O O O O Si O O O Si O Si O O O O O O Si O Si O Si O Si O Si O Si O O O O O O O Hf O O O O O O Hf Hf Hf O Hf O Hf O O Hf O O O O O O O O O O Hf O O Hf O O O O Hf O Hf Hf O O O O Hf O Hf O O Hf O O O Hf Hf O O Hf Hf Hf Hf O Hf Hf O O Hf O O O Mg Mg Sr Mg O Mg Sr O O Sr Sr Sr O O O O O Mg Sr O Mg", "tags": "101000111111111001111000110001010101111100111011101011100000001001110000112112112122122211111222121211211222112211112222212112211111212222212221111111111111111111111111", "positions_angstrom": [[6.69, 8.04, 11.427], [4.009, 0.845, 5.949], [4.696, 10.493, 12.333], [4.506, 9.771, 6.064], [3.148, 3.468, 6.416], [2.521, 4.906, 7.013], [3.703, 5.181, 9.952], [8.25, 3.122, 9.112], [2.582, 5.271, 14.277], [10.336, 5.417, 11.475], [8.743, 2.321, 15.716], [0.475, 9.811, 14.646], [2.33, 5.345, 10.839], [0.195, 3.821, 14.711], [9.404, 2.829, 14.339], [4.399, 2.02, 8.309], [7.486, 9.611, 6.255], [5.34, 2.681, 9.444], [6.887, 4.519, 16.638], [7.287, 10.372, 11.858], [9.577, 9.81, 12.299], [7.993, 0.663, 6.114], [10.472, 0.589, 6.498], [8.596, 8.468, 5.841], [5.843, 0.207, 11.19], [7.062, 5.561, 10.592], [9.773, 7.464, 6.397], [3.448, 8.718, 5.353], [9.188, 4.302, 8.526], [4.321, 9.454, 13.541], [3.411, 1.947, 7.011], [7.224, 5.841, 15.706], [0.634, 7.739, 5.507], [1.746, 3.866, 14.106], [2.069, 1.305, 7.67], [8.982, 7.469, 12.189], [1.175, 7.298, 12.902], [8.194, 8.871, 11.606], [1.046, 4.305, 11.118], [10.123, 1.485, 13.594], [2.666, 6.396, 6.305], [0.243, 10.16, 8.894], [8.722, 9.023, 10.024], [4.499, 3.823, 10.214], [1.498, 3.619, 12.52], [9.349, 5.873, 6.324], [5.562, 9.886, 9.882], [10.512, 7.062, 11.818], [0.483, 7.836, 10.426], [8.902, 1.745, 8.392], [6.68, 3.188, 8.678], [9.834, 4.478, 7.038], [4.51, 6.323, 10.843], [9.71, 10.38, 13.819], [0.816, 3.192, 10.057], [1.863, 9.152, 7.193], [10.144, 7.732, 7.974], [6.03, 9.548, 5.482], [9.42, 3.087, 6.232], [0.948, 4.583, 7.186], [9.185, 1.55, 6.792], [3.348, 5.159, 8.37], [6.114, 6.809, 10.505], [7.209, 9.273, 7.818], [2.166, 7.961, 6.078], [8.391, 10.09, 14.657], [10.125, 8.645, 9.315], [8.326, 3.451, 13.352], [1.078, 0.036, 7.554], [4.611, 9.432, 7.662], [5.838, 8.989, 8.616], [5.655, 7.423, 9.004], [8.583, 0.849, 19.845], [5.5, 7.9, 20.436], [2.222, 4.382, 24.064], [8.422, 3.367, 18.925], [6.886, 7.29, 16.567], [4.661, 0.872, 24.114], [1.854, 0.83, 18.759], [10.729, 4.409, 20.493], [2.257, 2.635, 22.107], [3.339, 4.328, 20.331], [2.221, 0.881, 24.06], [7.474, 7.876, 24.064], [2.965, 2.63, 18.619], [6.098, 4.376, 22.59], [0.85, 4.378, 22.588], [8.767, 6.125, 23.688], [2.236, 4.663, 17.058], [9.733, 2.455, 20.107], [8.386, 7.95, 20.254], [4.401, 6.049, 20.178], [10.773, 6.093, 18.511], [4.664, 4.374, 24.114], [6.098, 0.874, 22.591], [9.911, 0.877, 24.116], [2.603, 0.533, 16.838], [2.259, 9.626, 22.106], [3.301, 0.823, 20.188], [9.914, 4.376, 24.114], [3.005, 9.282, 18.763], [2.774, 6.48, 19.121], [10.23, 2.629, 22.298], [8.315, 9.211, 18.125], [10.962, 7.897, 20.366], [8.765, 9.624, 23.69], [10.235, 9.63, 22.3], [4.982, 2.624, 22.301], [9.5, 9.614, 19.851], [5.827, 4.406, 20.518], [7.508, 6.127, 22.105], [10.233, 6.127, 22.295], [5.484, 6.097, 18.551], [6.762, 4.434, 18.631], [5.556, 9.482, 18.23], [1.842, 4.402, 18.937], [8.764, 2.626, 23.691], [4.983, 9.623, 22.298], [7.51, 9.621, 22.107], [7.473, 4.378, 24.061], [2.223, 7.875, 24.058], [4.268, 9.85, 16.532], [2.259, 6.123, 22.102], [1.506, 7.901, 18.395], [3.855, 7.858, 16.101], [4.984, 6.124, 22.298], [0.847, 0.88, 22.591], [0.558, 0.812, 20.476], [5.594, 2.78, 18.464], [8.109, 6.011, 18.791], [4.596, 9.765, 20.03], [4.439, 2.558, 20.071], [9.915, 7.874, 24.11], [5.752, 0.863, 20.47], [0.85, 7.876, 22.586], [6.102, 7.874, 22.591], [3.514, 6.124, 23.686], [3.513, 2.626, 23.689], [4.663, 7.874, 24.114], [9.626, 6.299, 20.125], [3.515, 9.623, 23.688], [7.507, 2.625, 22.108], [7.47, 0.875, 24.061], [6.941, 7.787, 18.608], [5.375, 0.978, 16.19], [8.444, 2.977, 10.668], [0.506, 2.576, 18.549], [5.362, 7.479, 14.917], [2.671, 6.235, 16.069], [9.31, 8.266, 16.052], [8.258, 4.605, 11.77], [6.201, 5.861, 14.478], [2.98, 6.394, 12.553], [9.736, 4.335, 16.93], [8.802, 5.961, 15.474], [5.546, 9.408, 14.618], [4.096, 3.032, 16.474], [10.106, 1.3, 10.811], [7.344, 1.051, 17.73], [5.75, 1.74, 10.708], [2.505, 2.589, 14.7], [10.924, 9.705, 18.375], [1.271, 7.626, 16.41], [3.102, 10.055, 14.456], [1.762, 0.842, 15.041], [6.736, 1.201, 14.178], [3.92, 7.929, 13.239], [1.824, 8.409, 14.512]]}, "run_times": ["melt and quench of 2 cells with the learned potential PET-MAD, 64 runs (168 atoms): 3,238 to 5,884 s each on 4 vCPUs (AMD EPYC, Intel Xeon).", "r²SCAN relaxation, 128 runs (168 atoms): 125 to 979 s each on 16 vCPUs (AMD EPYC, Intel Xeon).", "HSE06 single point, 4 runs (168 atoms): 448 to 914 s each on 16 vCPUs (AMD EPYC, Intel Xeon)."]}